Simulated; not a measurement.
{"material": "amorphous Si₇₀P₁₆Ca₁₄ oxide", "nominal_atomic_percent": {"Ca": 4.76, "O": 65.99, "P": 5.44, "Si": 23.81}, "how_its_cells_were_made": "The learned potential PET-MAD-S 1.6 cooled 6 melts of about 100 atoms (starting temperature 4200 to 4500 K) at 92 to 98 K/ps, with its pressure corrected to DFT's, to 45% of their starting temperature, and then to 300 K in a few ps. VASP, in r²SCAN+rVV10 without spin, then relaxed each glass's atoms and volume at 0 K. Springs kept the hot anions from pairing. So fast a quench leaves more disorder than a real glass has, and the composition may really crystallise or unmix.", "cell": "Number 6 of 6. One cell's values scatter about the glass's.", "atoms_in_the_cell": {"Ca": 5, "O": 63, "P": 4, "Si": 24}, "structure": {"method": "A learned potential's quench, last relaxed in r²SCAN+rVV10 by our DFT code.", "cubic_cell_side_angstrom": 11.233, "positions_angstrom": {"Ca": [[2.77, 10.3, 6.61], [1.19, 4.13, 3.85], [7.49, 7.34, 6.87], [3.24, 6.85, 5.81], [9.78, 9.85, 6.94]], "O": [[5.69, 9.44, 8.35], [2.72, 9.67, 1.99], [2.6, 5.19, 10.75], [3.9, 2.45, 4.45], [4.38, 8.08, 10.18], [1.1, 11.07, 3.45], [0.18, 5.94, 0.42], [5.38, 8.14, 1.36], [6.92, 8.68, 10.57], [3.18, 4.77, 5.2], [8.37, 8.93, 2.74], [1.07, 6.49, 6.49], [6.06, 9.14, 3.77], [7.94, 2.2, 5.2], [10.58, 2.89, 2.55], [8.22, 8.88, 5.45], [5.0, 3.35, 6.68], [3.34, 2.8, 8.6], [5.76, 4.29, 4.42], [5.78, 1.77, 8.63], [9.85, 4.1, 9.66], [10.07, 5.86, 7.61], [10.99, 8.14, 7.9], [5.85, 1.26, 3.6], [10.55, 8.34, 1.38], [2.05, 8.86, 4.45], [0.77, 3.05, 7.7], [7.77, 5.51, 8.7], [1.17, 2.29, 4.98], [2.55, 4.62, 2.02], [8.17, 1.98, 2.6], [10.68, 9.06, 3.92], [1.31, 3.27, 0.36], [0.56, 10.31, 5.97], [5.61, 6.66, 5.66], [8.78, 3.57, 7.27], [5.61, 6.83, 8.33], [8.25, 8.99, 8.29], [8.56, 4.39, 3.04], [3.55, 0.79, 2.71], [7.92, 11.07, 4.15], [6.36, 6.52, 3.13], [7.25, 11.07, 9.71], [3.95, 7.64, 3.41], [10.51, 4.74, 4.86], [6.15, 6.2, 10.81], [8.08, 1.03, 7.55], [0.91, 6.09, 8.93], [10.29, 1.47, 6.43], [10.52, 1.79, 10.96], [7.97, 5.76, 5.08], [5.44, 4.3, 9.1], [1.46, 0.66, 1.03], [3.46, 8.33, 7.56], [1.53, 1.36, 9.79], [8.08, 2.27, 9.9], [3.86, 3.15, 0.33], [1.53, 7.75, 10.97], [1.5, 7.35, 2.38], [8.84, 3.51, 0.8], [1.79, 1.0, 7.24], [9.7, 6.7, 3.26], [4.14, 0.01, 5.04]], "P": [[4.36, 1.06, 4.01], [9.16, 3.18, 2.29], [0.19, 6.73, 7.66], [2.73, 4.02, 0.66]], "Si": [[1.9, 2.13, 8.44], [2.19, 11.2, 2.27], [4.42, 3.81, 5.22], [8.81, 2.12, 6.57], [7.63, 9.48, 4.09], [5.7, 7.76, 11.09], [0.7, 9.87, 4.47], [7.46, 1.34, 3.92], [5.5, 7.86, 2.93], [9.17, 4.72, 8.33], [2.59, 8.38, 2.97], [4.66, 8.19, 8.58], [4.88, 3.06, 8.25], [0.64, 1.98, 6.39], [9.81, 8.23, 2.83], [1.34, 6.18, 10.47], [0.58, 7.41, 1.03], [7.1, 9.54, 9.22], [9.37, 2.89, 10.63], [0.9, 1.77, 11.22], [6.24, 5.66, 9.29], [7.27, 1.24, 8.96], [6.39, 5.77, 4.58], [9.3, 5.4, 4.15]]}}, "density": {"method": "The volume that VASP's r²SCAN+rVV10 gave after the learned potential's quench.", "known_error": "It was 4% from the measured density (root mean square) in 45 oxide glasses and dense films.", "g_per_cm3": 2.35}, "thermal_conductivity": {"method": "Calculated by the harmonic theory of Allen and Feldman, in r²SCAN+rVV10 without spin, by our plane-wave PAW DFT code. That relaxed the cell's atoms again at its volume, to 0.003 eV/Å, and found its force constants by perturbation theory, at 500 eV and Γ. They were interpolated to 4×4×4 wavevectors, with the long-ranged forces of the Born charges. A mode's diffusivity sums its couplings to the others by the heat flux, and we gave that sum's delta function a Gaussian's standard deviation of 1.5 meV, which is four spacings of the lower half of the modes. The modes have Bose–Einstein statistics, and the structure is frozen at every temperature. Anharmonicity, the long free paths of sound waves, any electrons' heat and a film's interfaces are left out.", "known_error": "It usually reads low, and it failed its check on films. For about 55 bulk oxide glasses at room temperature, it gave a median 0.8 of the measured value, and 0.65 to 1.1 for eight in ten. About a quarter of those were measured as diffusivities, which we multiplied by our own heat capacities. For 19 oxide and nitride films the median was 0.8 too, but that range was 0.5 to 1.6, and it predicted the changes between one laboratory's films no better than assuming none. In–Zn and In–Ga–Zn oxides read 0.45 to 0.75, and no oxide of Hf or Zr could be checked. Other temperatures are nearly unchecked, and the cold values can be much lower still, as Si₃N₄'s was at 100 K.", "cautions": ["Some of these results are doubtful; see the notes after them."], "at_300_k_w_per_m_k": 0.83, "along_x_y_and_z_at_300_k_w_per_m_k": [0.89, 0.841, 0.76], "by_temperature_w_per_m_k": {"100 K": 0.452, "150 K": 0.603, "200 K": 0.704, "250 K": 0.776, "300 K": 0.83, "400 K": 0.905, "500 K": 0.953, "600 K": 0.985}, "notes_on_the_results": {"cautions": ["In this cell, some interpolated modes away from Γ are imaginary, and are left out."]}}, "dielectric_response": {"method": "Perturbation theory in r²SCAN+rVV10 by our DFT code, on a shifted 2×2×2 mesh, with the ions' part from the harmonic modes at Γ. One soft mode can dominate that part in a cell.", "known_error": "These weren't themselves checked against measurements. In 356 oxide cells both constants were a median 2% above those of a method in VASP, whose static constant erred by about 25% against measured oxides. That one was 1.6 to 1.8 times too high for five of nine films with much La or Zr, and only 0.4 to 0.6 of the four highest measured constants, those of Nb₂O₅, SrTa₂O₆, LaLuO₃ and a bismuth borate.", "electronic_dielectric_constant": 2.25, "static_dielectric_constant": 4.89, "mean_born_charges_e": {"Ca": 2.34, "O": -1.61, "P": 3.46, "Si": 3.16}}, "run_times": ["r²SCAN+rVV10 relaxation, perturbation theory with a field and Allen–Feldman sums in our DFT code (96 atoms): 421 s on 16 vCPUs (AMD EPYC)."]}